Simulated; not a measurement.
{"material": "amorphous Al₅₆Hf₃₄Ti₁₀ oxide", "nominal_atomic_percent": {"Al": 20.59, "Hf": 12.5, "O": 63.24, "Ti": 3.68}, "how_its_cells_were_made": "The learned potential PET-MAD-S 1.6 cooled 6 melts of about 99 atoms (starting temperature 3900 to 4400 K) at 86 to 97 K/ps, with its pressure corrected to DFT's, to 45% of their starting temperature, and then to 300 K in a few ps. VASP, in r²SCAN+rVV10 without spin, then relaxed each glass's atoms and volume at 0 K. Springs kept the hot anions from pairing. So fast a quench leaves more disorder than a real glass has, and the composition may really crystallise or unmix.", "cell": "Number 4 of 6. One cell's values scatter about the glass's.", "atoms_in_the_cell": {"Al": 20, "Hf": 12, "O": 62, "Ti": 4}, "structure": {"method": "A learned potential's quench, last relaxed in r²SCAN+rVV10 by our DFT code.", "cubic_cell_side_angstrom": 10.336, "positions_angstrom": {"Al": [[6.89, 3.38, 8.59], [10.3, 9.25, 3.21], [3.81, 8.87, 7.8], [2.24, 9.92, 1.22], [7.11, 8.6, 8.37], [2.95, 6.05, 2.84], [2.09, 6.44, 8.13], [1.94, 0.43, 3.94], [4.11, 4.44, 8.94], [1.3, 1.75, 9.67], [1.99, 1.09, 6.82], [4.08, 1.6, 8.47], [10.3, 9.09, 0.15], [7.54, 8.7, 4.6], [8.17, 6.16, 6.74], [0.48, 2.84, 4.68], [6.68, 2.19, 1.19], [6.57, 4.15, 5.31], [6.08, 5.11, 0.71], [9.25, 3.66, 6.64]], "Hf": [[0.18, 9.04, 6.81], [8.76, 4.69, 2.72], [9.96, 1.89, 1.64], [7.62, 8.27, 1.43], [4.9, 1.12, 4.89], [8.58, 0.72, 9.15], [9.11, 5.8, 9.64], [7.98, 0.98, 5.99], [5.24, 6.33, 6.94], [3.54, 2.7, 1.72], [5.82, 6.36, 3.53], [5.25, 10.08, 0.25]], "O": [[0.91, 8.86, 1.75], [5.7, 7.97, 0.61], [4.35, 2.36, 3.5], [3.65, 9.0, 0.92], [9.16, 0.04, 0.81], [8.27, 4.73, 5.58], [2.58, 0.85, 2.34], [9.51, 7.17, 6.11], [1.34, 0.05, 10.15], [3.08, 7.66, 9.0], [5.09, 3.07, 8.51], [3.95, 7.33, 3.64], [10.31, 3.35, 3.11], [5.05, 5.75, 9.68], [6.47, 8.17, 3.2], [7.42, 4.55, 9.88], [8.18, 2.74, 1.88], [8.72, 8.66, 3.12], [9.83, 9.13, 8.73], [9.27, 4.98, 7.84], [8.94, 9.57, 5.48], [1.47, 7.21, 6.68], [1.87, 6.52, 4.23], [3.94, 1.44, 0.09], [5.12, 5.3, 5.16], [2.98, 4.12, 10.18], [9.92, 2.09, 9.77], [7.53, 10.17, 7.6], [2.26, 9.64, 7.09], [3.48, 9.93, 4.46], [3.98, 7.85, 6.26], [0.16, 0.74, 7.13], [3.92, 1.37, 6.61], [6.88, 4.57, 3.55], [2.31, 2.06, 8.31], [1.43, 2.67, 0.9], [2.39, 6.55, 1.19], [8.17, 2.48, 7.64], [0.55, 4.25, 5.8], [7.22, 9.45, 9.94], [7.94, 7.06, 8.32], [1.13, 9.14, 4.57], [4.57, 10.24, 8.63], [6.43, 2.4, 5.51], [1.76, 1.72, 5.12], [0.97, 5.79, 9.36], [9.26, 7.6, 0.41], [6.53, 4.8, 7.28], [5.48, 3.47, 1.17], [0.18, 0.68, 3.19], [6.99, 1.83, 9.8], [4.74, 5.88, 1.86], [5.51, 8.04, 8.02], [9.93, 4.83, 0.96], [6.92, 7.19, 5.64], [7.38, 6.12, 1.62], [3.45, 5.38, 7.61], [2.49, 4.39, 2.43], [9.3, 2.34, 5.36], [6.56, 10.22, 4.93], [9.74, 6.05, 3.68], [6.13, 0.62, 1.76]], "Ti": [[4.03, 7.18, 0.35], [0.37, 6.05, 5.23], [1.53, 4.84, 0.71], [2.85, 8.14, 4.91]]}}, "density": {"method": "The volume that VASP's r²SCAN+rVV10 gave after the learned potential's quench.", "known_error": "It was 4% from the measured density (root mean square) in 45 oxide glasses and dense films.", "g_per_cm3": 5.81}, "thermal_conductivity": {"method": "Calculated by the harmonic theory of Allen and Feldman, in r²SCAN+rVV10 without spin, by our plane-wave PAW DFT code. That relaxed the cell's atoms again at its volume, to 0.003 eV/Å, and found its force constants by perturbation theory, at 500 eV and Γ. They were interpolated to 4×4×4 wavevectors, with the long-ranged forces of the Born charges. A mode's diffusivity sums its couplings to the others by the heat flux, and we gave that sum's delta function a Gaussian's standard deviation of 1.4 meV, which is four spacings of the lower half of the modes. The modes have Bose–Einstein statistics, and the structure is frozen at every temperature. Anharmonicity, the long free paths of sound waves, any electrons' heat and a film's interfaces are left out.", "known_error": "It usually reads low, and it failed its check on films. For about 55 bulk oxide glasses at room temperature, it gave a median 0.8 of the measured value, and 0.65 to 1.1 for eight in ten. About a quarter of those were measured as diffusivities, which we multiplied by our own heat capacities. For 19 oxide and nitride films the median was 0.8 too, but that range was 0.5 to 1.6, and it predicted the changes between one laboratory's films no better than assuming none. In–Zn and In–Ga–Zn oxides read 0.45 to 0.75, and no oxide of Hf or Zr could be checked. Other temperatures are nearly unchecked, and the cold values can be much lower still, as Si₃N₄'s was at 100 K.", "at_300_k_w_per_m_k": 0.956, "along_x_y_and_z_at_300_k_w_per_m_k": [1.01, 0.899, 0.96], "by_temperature_w_per_m_k": {"100 K": 0.383, "150 K": 0.581, "200 K": 0.742, "250 K": 0.865, "300 K": 0.956, "400 K": 1.07, "500 K": 1.14, "600 K": 1.18}}, "dielectric_response": {"method": "Perturbation theory in r²SCAN+rVV10 by our DFT code, on a shifted 2×2×2 mesh, with the ions' part from the harmonic modes at Γ. One soft mode can dominate that part in a cell.", "known_error": "These weren't themselves checked against measurements. In 356 oxide cells both constants were a median 2% above those of a method in VASP, whose static constant erred by about 25% against measured oxides. That one was 1.6 to 1.8 times too high for five of nine films with much La or Zr, and only 0.4 to 0.6 of the four highest measured constants, those of Nb₂O₅, SrTa₂O₆, LaLuO₃ and a bismuth borate.", "electronic_dielectric_constant": 3.74, "static_dielectric_constant": 15.8, "mean_born_charges_e": {"Al": 2.94, "Hf": 4.76, "O": -2.17, "Ti": 4.64}}, "run_times": ["r²SCAN+rVV10 relaxation, perturbation theory with a field and Allen–Feldman sums in our DFT code (98 atoms): 485 s on 16 vCPUs (AMD EPYC)."]}